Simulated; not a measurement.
{"formula": "Ba3Ga2Sn2", "space_group": "Immm", "property": "orbital make-up of the electronic states", "method": {"name": "r²SCAN, with Löwdin's projections of the states", "program": "our DFT code", "known_error": "In our tests on 61 crystals, our DFT code and VASP agreed within 0.05 eV on a centre and 1 point on a share nine times in ten, but another choice of orbitals often changes a share by 10 to 60% of itself, and typically moves a centre by 0.1 eV, or by 0.3 for an early metal's d and 0.7 for a metal's p."}, "notes": ["Our DFT code projects the states on free atoms' orbitals, made orthogonal by Löwdin's method, and our own script averages over energy, so counts and shares are approximate.", "A shell's centre is the mean energy of the middle 80% of its filled states, over all its element's atoms, and its marks are the means around their 10% and 90% points. Its count includes its share of the bonds, so a formally empty shell has one too.", "Energies are from the Fermi level, and states are counted down to −17 eV. A shell may have gaps between its marks, so its centre is a mean and needn't be a level. Weight in a distant band can pull a mark far out, and the centre too.", "Densities of states are of both spins, and are converged to about 5%, except beside narrow peaks and in dips. Those at the Fermi level are averaged over about 0.1 eV, so beside a steep edge they take in its tail.", "The rest of the states lies in shells that aren't named, such as most elements' outer s, or in no orbital, as between the atoms. Most metals' empty p shells aren't projected on, so their neighbours' counts and shares take in part of that weight.", "The empty d shell of Ba is projected on for the shares, and not for the counts.", "The d shell of Ba is wide enough to take in part of the neighbours' states, so its weight at the Fermi level can be too high.", "These states are calculated without spin–orbit coupling, which would split Ba 5p and Sn 5p."], "structure": {"cell": {"a": 4.589, "b": 5.233, "c": 20.466}, "sites": [["Ba", "2a", 0, 0, 0], ["Ba", "4j", 0.5, 0, 0.1804], ["Ga", "4i", 0, 0, 0.4404], ["Sn", "4j", 0.5, 0, 0.3654]], "relaxed_in": "r²SCAN", "starting_structure": "a calculated one, made by putting other elements into a structure from the Materials Project or the Crystallography Open Database and relaxing it with the learned potential PET-OMat"}, "values": {"filled_shells": {"Ba 5p": {"electrons_per_atom": 6.0, "centre_eV": -14.12, "lower_mark_eV": -14.4, "upper_mark_eV": -13.8}, "Ga 4s": {"electrons_per_atom": 1.2, "centre_eV": -6.5, "lower_mark_eV": -8.6, "upper_mark_eV": -3.4}, "Ga 4p": {"electrons_per_atom": 2.6, "centre_eV": -2.5, "lower_mark_eV": -7.8, "upper_mark_eV": -0.6}, "Sn 5s": {"electrons_per_atom": 1.5, "centre_eV": -7.08, "lower_mark_eV": -8.5, "upper_mark_eV": -4.1}, "Sn 5p": {"electrons_per_atom": 3.6, "centre_eV": -1.71, "lower_mark_eV": -5.1, "upper_mark_eV": -0.7}}, "states_at_the_fermi_level_per_eV_per_atom": 0.32, "mean_states_per_eV_per_atom_in_ranges_from_the_fermi_level": {"−1.5 to 0 eV": 0.65, "−0.3 to 0 eV": 0.27, "0 to 0.3 eV": 0.33, "0 to 1.5 eV": 0.59}, "shares_at_the_fermi_level_percent": {"Ba 5d": 59, "Ga 4p": 19, "Sn 5p": 13, "Ga 4s": 3, "the rest": 5}, "states_at_the_fermi_level_per_eV_per_atom_of_its_element": {"Ba 5d": 0.44, "Ga 4s": 0.037, "Ga 4p": 0.21, "Sn 5s": 0.005, "Sn 5p": 0.14}}, "ground_state": {"method": "r²SCAN", "program": "our DFT code", "energy_above_hull_meV_per_atom": 0, "magnetic_order": "none"}, "notes_on_the_results": {"notes": ["Within 1.5 eV of the Fermi level the density of states, per eV and atom and averaged over about 0.1 eV, is highest (1.25) at −1.10 eV. It stays above half of that from −2.12 to −0.68 eV, which reaches beyond those 1.5 eV. Within 1.5 eV of the Fermi level it is lowest (0.21) at −0.30 eV."]}, "run_times": {"this_property": ["Our DFT code, r²SCAN single point with density of states, 2 runs (7 atoms, 8×8×8 k-mesh, 15×15×15 k-mesh for the density of states): 49 to 51 s each on 16 vCPUs (AMD EPYC).", "Of these, the runs added for the analysis of the shells (methods run: r²SCAN) used 14 vCPU-minutes.", "Of these, the runs added for the analysis of the Fermi level (methods run: r²SCAN) used 13 vCPU-minutes.", "A calculation may also rest on runs that weren't added for it."]}}